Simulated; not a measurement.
{"formula": "Cu2As4S3Cl2", "space_group": "P2_1/m", "property": "electronic permittivity and Born charges", "method": {"name": "HSE06 perturbation theory, with the ions held, on the structure from r²SCAN+rVV10", "program": "dft", "known_error": "In our tests of HSE06 on 19 crystals without moments, the electronic permittivity was typically 2% from the measured one, and at worst 35% too low."}, "notes": ["The indices and the reflectance, at normal incidence, hold well below the gap and above the vibrations, and the polarisability is by Clausius and Mossotti's relation. A single permittivity is a mean over directions, and the single index and the reflectance follow from the mean electronic permittivity. The principal indices are listed lowest first, and the birefringence is their spread.", "Tensors have x along a and y in the plane of a and b, and a Born tensor is that of the atom at its site's listed position, with a row for each direction of the field. An element's sites are numbered in the structure's order.", "The structure's stability wasn't tested in HSE06.", "The remaining notes are on the crystal's structure and ground state.", "r²SCAN binds monovalent Cu in halides too weakly against divalent Cu and the metal, by 0.3 to 0.5 eV for each Cu atom in our tests against measurement. So it makes the real CuCl, CuBr and CuI unstable, and halides with less Cu too stable.", "r²SCAN+rVV10 puts Cu's and Ag's filled d levels too high, so such a compound's gap is typically 0.6 to 1.1 eV too narrow, and can close."], "caution": "Some of these results are doubtful; see the notes after them.", "structure": {"cell": {"a": 6.144, "b": 6.897, "c": 11.793, "beta": 102.91}, "sites": [["Cu", "4f", 0.0573, 0.0321, 0.1901], ["As", "2e", 0.4931, 0.25, 0.898], ["As", "2e", 0.5784, 0.25, 0.5958], ["As", "4f", 0.2379, 0.0691, 0.6086], ["S", "2e", 0.7609, 0.25, 0.7866], ["S", "4f", 0.304, -0.0022, 0.8003], ["Cl", "2e", 0.1081, 0.25, 0.0507], ["Cl", "2e", 0.2093, 0.25, 0.3512]], "relaxed_in": "r²SCAN+rVV10", "starting_structure": "a calculated one from the Materials Project"}, "values": {"electronic_permittivity": 5.84, "refractive_index": 2.42, "principal_refractive_indices": [2.321, 2.443, 2.484], "birefringence": 0.163, "reflectance_below_the_gap": 0.172, "electronic_polarisability_Å3_per_formula_unit": 35.9, "electronic_permittivity_tensor": [[6.07, 0, -0.1], [0, 5.39, 0], [-0.1, 0, 6.07]], "born_charges_e": [{"site": "Cu", "mean": 0.86, "tensor": [[0.36, 0.34, 0.05], [0.32, 1.02, 0.11], [-0.1, -0.07, 1.21]]}, {"site": "As1", "mean": 1.58, "tensor": [[1.95, 0, -0.31], [0, 1.16, 0], [-0.49, 0, 1.65]]}, {"site": "As2", "mean": 0.52, "tensor": [[-0.17, 0, 0.47], [0, 0.49, 0], [0.23, 0, 1.24]]}, {"site": "As3", "mean": 0.75, "tensor": [[0.52, -0.15, -0.31], [-0.06, 0.31, -0.09], [0, 0.07, 1.43]]}, {"site": "S1", "mean": -0.55, "tensor": [[-0.42, 0, 0.61], [0, -0.13, 0], [0.46, 0, -1.1]]}, {"site": "S2", "mean": -0.77, "tensor": [[-0.39, -0.21, -0.08], [-0.1, -0.6, -0.21], [-0.13, -0.24, -1.3]]}, {"site": "Cl1", "mean": -1.58, "tensor": [[-1.22, 0, 0.17], [0, -1.32, 0], [0.58, 0, -2.18]]}, {"site": "Cl2", "mean": -1.69, "tensor": [[-1.13, 0, -0.26], [0, -1.65, 0], [-0.32, 0, -2.28]]}]}, "ground_state": {"method": "r²SCAN+rVV10", "program": "dft", "energy_above_hull_meV_per_atom": 33, "magnetic_order": "none"}, "notes_on_the_results": {"notes": ["Those differ slightly, which adds to the error of any difference between the runs, and can by itself fail a check.", "The field's first k-mesh was too coarse, so HSE06's response is from a finer one.", "Light that passes straight through the layers has indices of 2.321 and 2.463, which differ by 0.142."]}, "run_times": {"this_property": ["HSE06 single point (22 atoms, 12 k-points): 32 s on 16 vCPUs (Intel Xeon).", "HSE06 DFPT permittivity and Born charges with their ground state (22 atoms, 12 k-points): 24 min on 32 vCPUs (Intel Xeon).", "r²SCAN DFPT permittivity and Born charges with their ground state (22 atoms, 12 k-points): 3.8 min on 16 vCPUs (Intel Xeon).", "r²SCAN DFPT permittivity and Born charges with their ground state (22 atoms, 36 k-points, further k-points of its own for the field's response): 2.1 min on 16 vCPUs (Intel Xeon).", "HSE06 DFPT permittivity and Born charges with their ground state (22 atoms, 36 k-points, further k-points of its own for the field's response): 14 min on 32 vCPUs (Intel Xeon).", "Together these used 22 vCPU-hours."]}}